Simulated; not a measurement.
{"formula": "BaAg2GeSe2S2", "space_group": "C2", "property": "refractive index and optical absorption", "method": {"name": "r²SCAN+rVV10 by independent particles, moved to HSE06's gap, without excitons, local fields, phonons or spin–orbit coupling", "program": "dft", "known_error": "In our tests on 54 crystals with direct gaps over 1.2 eV, it missed the refractive index measured below the gap by 3% on average, while Abbe numbers were about a quarter too high, and absorption near the edge was often only half the measured."}, "notes": ["The onsets share the error of HSE06's gap. In our tests on 80 compounds of Cu or Ag, HSE06 missed the measured gap by 0.35 eV on average, and was usually too narrow.", "Coordinates of k are in the reciprocal axes of the conventional cell.", "The remaining notes are on the crystal's structure and ground state.", "r²SCAN+rVV10 puts Cu's and Ag's filled d levels too high, so such a compound's gap is typically 0.6 to 1.1 eV too narrow, and can close."], "caution": "Some of these results are doubtful; see the notes after them.", "values": {"refractive_index_at_long_wavelengths": 2.54, "electronic_permittivity": 6.44, "refractive_index_at_589_nm": 2.74, "refractive_index_at_589_nm_by_polarisation": {"perpendicular to the bc plane": 2.6, "along b": 2.81, "along c": 2.82}, "birefringence_at_long_wavelengths": 0.163, "birefringence_at_589_nm": 0.221, "abbe_number": null, "onset_of_direct_absorption_at_1_per_μm_eV": 2.59, "onset_above_band_gap_eV": 1.31, "onset_of_direct_absorption_at_10_per_μm_eV": 3.18, "direct_absorption_at_589_nm_per_μm": 0.32, "efficiency_of_an_ideal_solar_cell_0.5_μm_thick_by_direct_absorption_percent": 9.4}, "structure": {"cell": {"a": 10.651, "b": 7.109, "c": 6.9, "beta": 130.51}, "sites": [["Ag", "4c", 0.1905, 0, 0.1749], ["Ba", "2a", 0, 0.4958, 0], ["Ge", "2b", 0, 0.0167, 0.5], ["Se", "4c", 0.1592, 0.8143, 0.4641], ["S", "4c", 0.16, 0.1948, 0.8474]], "relaxed_in": "r²SCAN+rVV10", "starting_structure": "a calculated one from the Open Quantum Materials Database"}, "ground_state": {"method": "r²SCAN+rVV10", "program": "dft", "energy_above_hull_meV_per_atom": 4, "magnetic_order": "none"}, "notes_on_the_results": {"notes": ["Every transition is moved up by 0.59 eV, which makes the least direct gap 1.32 eV, as in HSE06. The band gap in HSE06 is 1.28 eV, and without phonons nothing is absorbed between the two.", "The transition across r²SCAN+rVV10's least direct gap, at the zone-boundary point k = (1, 0, 0), is weak: its Kane energy 2|p|²/m is 0.05 eV, as a mean over polarisations. The first transition at that point whose mean Kane energy is 1 eV or more lies 1.94 eV higher.", "Direct absorption that is under 1 per μm, but can still matter in a thick piece, begins at the least direct gap of 1.32 eV.", "Some polarisation reaches 1 per μm at 2.34 eV, and at 2.75 eV all of them do, a spread of 0.42 eV. The first polarisation lies at 8° from c and the last nearly perpendicular to the bc plane, 90° apart.", "Up to 8 eV, the mean ε₂, smoothed, has peaks of 7.9 at 4.8 eV and 8.7 at 6.4 eV.", "Light of 589 nm lies above the direct gap, so the index there is the real part of a complex one, which we haven't tested and which can change fast with the wavelength. The mean index rises by 0.2004 from 656 to 486 nm, for an Abbe number of 8.7, which doesn't count, since the crystal absorbs at or near those wavelengths.", "Sunlight (AM1.5G) offers 36.3 mA/cm² above the band gap of 1.28 eV, of which a film 500 nm thick on a mirror, with no reflection at its front, absorbs 10.8. With only the radiative loss of a perfect absorber with that gap, a film's efficiency would be 9.4%."]}, "run_times": {"this_property": ["HSE06 single point with band energies (8 atoms, 100 k-points, bands at 3 k-points): 56 s on 16 vCPUs (AMD EPYC).", "r²SCAN+rVV10 single point with independent-particle optics, 2 runs (8 atoms, 180 k-points): 27 s (1 k-point for the optics, 18 empty bands) and 4.6 min (42 empty bands) on 4 vCPUs (AMD EPYC).", "Together these used 35 vCPU-minutes."]}}